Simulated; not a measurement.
{"formula": "KTbMo2O8", "space_group": "Pbcn", "property": "refractive index and optical absorption", "method": {"name": "r²SCAN by independent particles, moved to HSE06's gap, without excitons, local fields, phonons or spin–orbit coupling", "program": "our DFT code", "known_error": "We have no test with 4f electrons held in the core, and in our tests on 54 other crystals with direct gaps over 1.2 eV, it missed the refractive index measured below the gap by 3% on average."}, "notes": ["The 4f electrons of Tb are held in the core, so every transition from or to them is missing, and the real crystal can absorb light below these onsets.", "The onsets share the error of HSE06's gap. In our tests on 35 oxides of early transition metals to which it gave over 4 eV, HSE06's gap was always wider than the measured one, mostly an edge of absorption, by 1.0 eV on average.", "The remaining notes are on the crystal's structure and ground state.", "Tb is calculated as trivalent, with its 4f electrons held in the core, so their moment and levels are left out. Its PAW file is pslibrary's, regenerated with an added f projector that was set by agreement with VASP.", "Tb's filled 4f level can really lie above the anions' bands, and narrow the gap greatly.", "The gap in r²SCAN is usually too narrow, unless a real 4f level lies inside it."], "structure": {"cell": {"a": 5.081, "b": 18.442, "c": 7.965}, "sites": [["K", "4c", 0, 0.227, 0.25], ["Tb", "4c", 0, 0.9953, 0.25], ["Mo", "8d", 0.02, 0.3986, 0.512], ["O", "8d", 0.1078, 0.3122, 0.9816], ["O", "8d", 0.2298, 0.4013, 0.3353], ["O", "8d", 0.24, 0.4065, 0.6862], ["O", "8d", 0.2497, 0.465, 0.0028]], "relaxed_in": "r²SCAN", "starting_structure": "a measured one from the Crystallography Open Database"}, "values": {"refractive_index_at_long_wavelengths": 1.94, "electronic_permittivity": 3.78, "refractive_index_at_589_nm": 1.99, "refractive_index_at_589_nm_by_polarisation": {"along a": 2.0, "along b": 1.99, "along c": 1.98}, "birefringence_at_long_wavelengths": 0.017, "birefringence_at_589_nm": 0.016, "abbe_number": 29, "onset_of_direct_absorption_at_1_per_μm_eV": 5.25, "onset_above_band_gap_eV": 0.24, "onset_of_direct_absorption_at_10_per_μm_eV": 5.48, "direct_absorption_at_589_nm_per_μm": 0, "efficiency_of_an_ideal_solar_cell_0.5_μm_thick_by_direct_absorption_percent": 0.0}, "ground_state": {"method": "r²SCAN", "program": "our DFT code", "energy_above_hull_meV_per_atom": 0, "magnetic_order_without_4f_moments": "none"}, "notes_on_the_results": {"notes": ["Every transition is moved up by 1.06 eV, which makes the least direct gap 5.02 eV, as in HSE06. That is also its band gap.", "The transition across r²SCAN's least direct gap, at Γ, is forbidden or nearly so: its Kane energy 2|p|²/m is under 0.01 eV. The first transition at that point whose mean Kane energy is 1 eV or more lies 0.52 eV higher.", "Some polarisation reaches 1 per μm at 5.19 eV, and at 5.36 eV all of them do, a spread of 0.17 eV. By axis, it is first reached at 5.19 eV along a, 5.36 eV along b and 5.29 eV along c.", "Up to 12 eV, the mean ε₂, smoothed by 0.1 eV, has peaks of 6.8 at 6.1 eV and 6.1 at 9.2 eV."]}, "run_times": {"this_property": ["Our DFT code, HSE06 single point with band energies (48 atoms, 8 k-points, bands at 5 k-points): 4.9 min on 32 vCPUs (AMD EPYC).", "Our DFT code, r²SCAN single point with independent-particle optics (48 atoms, 24 k-points, 12-point k-mesh for the optics, 406 bands, k·p interpolation between the k-points): 77 s on 16 vCPUs (AMD EPYC).", "Our DFT code, r²SCAN single point with independent-particle optics (48 atoms, 24 k-points, 1 k-point for the optics, 146 empty bands): 40 s on 16 vCPUs (AMD EPYC).", "Together these used 3.1 vCPU-hours."]}}